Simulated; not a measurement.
{"formula": "InAlP2", "space_group": "P-4m2", "property": "a dopant's or impurity's charge states, levels and formation energy", "of": {"defect": "Cu on Al's site"}, "series": ["Guests on Al's site in InAlP2 (P-4m2)", "Cu on Al's site in different crystals"], "results": {"r²SCAN": {"method": {"name": "r²SCAN supercell at one k-point, searched from several starting structures in PBEsol, corrected for its size, and set against HSE06's band edges", "program": "VASP 6.6.1 for the supercells and the alignment of the band edges, and our DFT code for the host's permittivities, gap in HSE06 and competing phases, with our own scripts for the search, the relaxations and the size correction", "known_error": "As it's run here, against 45 measured levels of 3d metals on a site (19 in Si or Ge), this method was 0.21 eV off on average, or 17% of the gap (101% at worst), and mostly too high, where guessing mid-gap is 24% off. Any that it didn't find in the gap (8) count as at its edge. That missed our pass mark, since it often mistook the change from one guest to another. As it's run here, 30 levels of 3d metals were 0.19 eV from measured ones on average, or 22% of their mean depth, and mostly too high. Any that it didn't find in the gap (1) count as at its edge. The tests of the method as it's run here weren't blind: the calculation, and our rules for which values count, were refined after results on those cases had been seen, though nothing was fitted to them. With earlier builds and no larger supercell, a blind test passed our mark on 28 levels of Ti to Cu, nearly all in tetrahedral semiconductors, whose depths were 0.18 eV from measured ones on average (21% of the mean depth), though both in gaps of over 3.5 eV were 0.8 eV too high. Formation energies were checked only for 8 interstitial 3d metals in Si, and were 0.43 eV (16%) from measured ones on average, and mostly too low.", "formation_energies": "They are VASP's, all lowered by 0.01 eV, which is our DFT code's difference from it on single points at a charge of −1, each with its own elements. That is because VASP's PAW files here are lighter."}, "values": {"host_band_gap_in_HSE06_eV": 2.27, "stable_charges": [1, 0, -1, -2], "transition_levels": [{"charges": "+1/0", "above_valence_band_eV": 0.05, "below_conduction_band_eV": 2.22}, {"charges": "0/-1", "above_valence_band_eV": 0.54, "below_conduction_band_eV": 1.73}, {"charges": "-1/-2", "above_valence_band_eV": 1.14, "below_conduction_band_eV": 1.13}], "formation_energy_with_fermi_level_at_valence_band_top_eV": {"+4": 2.63, "+2": 2.58, "+1": 1.76, "0": 1.81, "-1": 2.35, "-2": 3.49}, "formation_energy_with_fermi_level_in_mid_gap_eV": 1.22, "growth_for_these_energies": {"favours_the_defect": "most", "chemical_potentials_from_elements_at_0_K_eV": {"Cu": -0.08, "Al": -1.28}, "in_equilibrium_with": ["the phases into which the crystal would decompose, in its place", "solid Cu₂P from Alexandria", "solid CuP₂ from the Materials Project", "solid AlP from the Materials Project"]}, "unpaired_electrons": {"+1": 3, "0": 2, "-1": 1, "-2": 0}, "capture_of_a_carrier": {"charge_before": -2, "captures": "hole", "zero_phonon_line_eV": 1.14, "relaxation_energy_eV": 0.14, "mean_phonon_energy_meV": 28, "huang_rhys_factor": 5.1, "classical_barrier_to_nonradiative_capture_eV": 1.75, "emission_peak_if_radiative_eV": 0.99, "emission_width_at_300_K_eV": 0.21}}, "bader_charges": {"method": "Bader's partition of r²SCAN's density in our DFT code, on VASP's structures and spins, in units of e. They are usually much smaller than formal charges.", "by_the_cell's_charge": {"+1": {"guest": 0.41, "atom_that_it_replaces": 2.2, "nearest_neighbours": [{"element": "P", "count": 4, "mean_charge": -1.08, "in_the_perfect_crystal": -1.58}]}, "0": {"guest": 0.41, "atom_that_it_replaces": 2.2, "nearest_neighbours": [{"element": "P", "count": 4, "mean_charge": -1.15, "in_the_perfect_crystal": -1.58}]}, "−1": {"guest": 0.39, "atom_that_it_replaces": 2.2, "nearest_neighbours": [{"element": "P", "count": 4, "mean_charge": -1.22, "in_the_perfect_crystal": -1.58}]}, "−2": {"guest": 0.3, "atom_that_it_replaces": 2.2, "nearest_neighbours": [{"element": "P", "count": 4, "mean_charge": -1.27, "in_the_perfect_crystal": -1.58}]}}}, "second_code": {"method": "Our DFT code repeated the stable states in r²SCAN as single points on VASP's structures and spins, with its own PAW files and its own energies of the elements. It then searched each for a lower electronic state, with the spin free and the atoms held. The structures, the band edges, any change in a larger supercell and any hydrogen-like estimate are taken from the first calculation, so those aren't checked.", "levels_above_valence_band": {"(+1/0)": {"VASP_eV": 0.05, "dft_eV": 0.05, "difference_as_percent_of_the_gap": 0.3}, "(0/−1)": {"VASP_eV": 0.54, "dft_eV": 0.54, "difference_as_percent_of_the_gap": -0.1}, "(−1/−2)": {"VASP_eV": 1.14, "dft_eV": 1.14, "difference_as_percent_of_the_gap": 0.0}}, "formation_energy_from_the_elements_in_mid_gap": {"VASP_eV": 2.43, "dft_eV": 2.42, "difference_as_percent": -0.6}, "search_by_charge": {"+1": "It found no state more than 0.05 eV lower.", "0": "It found no state more than 0.05 eV lower.", "−1": "It found no state more than 0.05 eV lower.", "−2": "It found no state more than 0.05 eV lower."}}, "g0w0": {"method": "Our DFT code ran G₀W₀ from r²SCAN, without spin–orbit coupling, on the host's own cell, with a k-mesh of 4×4×3, and on the defect's closed shells, with the supercell's 48 sites and one k-point. A closed shell's quasiparticle gives the level with the atoms held, and our own code corrects that for the cell's size, taking its charge as a point. VASP's energy of the relaxation that follows is added where an electron leaves, and subtracted where one arrives. A level that takes several electrons at once is the mean of its steps. These levels weren't converged in the cell's size or checked against measurements, and a d or f level can depend strongly on the functional from which G₀W₀ starts.", "host's_gap_eV": 2.49, "levels": {"(−1/−2)": {"r²SCAN's_level_as_percent_of_HSE06's_gap": 50, "G₀W₀'s_level_above_its_valence_band_eV": 1.22, "as_percent_of_its_gap": 49, "steps": [{"from_charge": -2, "to_charge": -1, "G₀W₀'s_level_with_the_atoms_held_eV": 1.08, "r²SCAN's_relaxation_energy_eV": 0.14}]}}}}, "HSE06": {"method": {"name": "HSE06 supercell at one k-point, with the atoms relaxed from where r²SCAN left them after a search in PBEsol, and corrected for its size", "program": "Our DFT code, after the semilocal runs in VASP 6.6.1, with our own scripts for the search, the relaxations and the size correction", "known_error": "As it's run here, against 45 measured levels of 3d metals on a site (19 in Si or Ge), this method was 0.18 eV off on average, or 16% of the gap (101% at worst), where guessing mid-gap is 24% off. Any that it didn't find in the gap (7) count as at its edge. That missed our pass mark, since it often mistook the change from one guest to another. As it's run here, 30 levels of 3d metals were 0.18 eV from measured ones on average, or 21% of their mean depth. Any that it didn't find in the gap (5) count as at its edge. The tests of the method as it's run here weren't blind: the calculation, and our rules for which values count, were refined after results on those cases had been seen, though nothing was fitted to them."}, "values": {"host_band_gap_eV": 2.27, "stable_charges": [0, -1, -2], "transition_levels": [{"charges": "0/-1", "above_valence_band_eV": 0.34, "below_conduction_band_eV": 1.92}, {"charges": "-1/-2", "above_valence_band_eV": 1.05, "below_conduction_band_eV": 1.22}], "capture_of_a_carrier": {"charge_before": -1, "captures": "electron", "zero_phonon_line_eV": 1.22, "relaxation_energy_eV": 0.15, "mean_phonon_energy_meV": 30, "huang_rhys_factor": 5.0, "classical_barrier_to_nonradiative_capture_eV": 1.88, "emission_peak_if_radiative_eV": 1.07, "emission_width_at_300_K_eV": 0.22}}}, "DD-RSH-CAM": {"method": {"name": "DD-RSH-CAM supercell at one k-point, with the atoms relaxed from where r²SCAN left them after a search in PBEsol, and corrected for its size", "program": "Our DFT code, after the semilocal runs in VASP 6.6.1, with our own scripts for the search, the relaxations and the size correction", "known_error": "As it's run here, against 42 measured levels of 3d metals on a site (19 in Si or Ge), this method was 0.23 eV off on average, or 19% of the gap (89% at worst), where guessing mid-gap is 24% off. Any that it didn't find in the gap (7) count as at its edge. That missed our pass mark, since it often mistook the change from one guest to another. It gave no value for 3 more. As it's run here, 27 levels of 3d metals were 0.44 eV from measured ones on average, or 51% of their mean depth. We count that as a miss. Any that it didn't find in the gap (7) count as at its edge. It gave no value for 3 more, which may be the harder ones. The tests of the method as it's run here weren't blind: the calculation, and our rules for which values count, were refined after results on those cases had been seen, though nothing was fitted to them."}, "values": {"stable_charges": null, "transition_levels": null}}}, "agreement": "The functionals r²SCAN and HSE06 agree that this defect can turn negative (an acceptor level), but not on whether it can also turn positive (a donor level): in r²SCAN it is stable at a charge of +1, 0, −1 and −2; in HSE06 at 0, −1 and −2. A level counts here however deep it is, and needn't dope the crystal. The defect has no settled list of charges in DD-RSH-CAM. Of the levels that can be compared, (0/−1) differs most: r²SCAN and HSE06 put it 24% and 15% of the way up their gaps, and differ by 9% of the gap. Levels that aren't settled in DD-RSH-CAM are left out of this comparison, and may differ more. These results aren't independent: the hybrids start from r²SCAN's structures and spins, or from each other's, and try no other charge, and r²SCAN takes HSE06's band edges.", "formation_energy_from_the_elements_in_mid_gap": {"about": "The guest comes from its element at 0 K, and any atom that it replaces returns to its own, so no compound limits their chemical potentials. The Fermi level is in the middle of HSE06's gap, and each method has its own lowest charge there. The elements have r²SCAN's structures and magnetic orders in each method, but for weak moments and moves worth under 0.05 eV, and any change that r²SCAN found in a larger supercell is added in each. Unless it's noted otherwise, the r²SCAN and rev-vdW-DF2 values are VASP's, shifted by our DFT code's difference from it on single points in r²SCAN. The HSE06 value comes from the same code and supercells as its levels, with no dispersion forces. The rev-vdW-DF2 value comes from single points in VASP on r²SCAN's structures and spins, at each charge within 0.5 eV of the lowest in r²SCAN. HSE06's and rev-vdW-DF2's formation energies haven't been checked against measurements. The charge in mid-gap is −1 in r²SCAN, −2 in HSE06, −2 in rev-vdW-DF2.", "r²SCAN": {"program": "VASP, shifted towards our DFT code", "charge": -1, "energy_eV": 2.42}, "HSE06": {"program": "our DFT code", "charge": -2, "energy_eV": 2.38, "by_charge_with_fermi_level_at_valence_band_top_eV": {"0": 3.25, "−1": 3.6, "−2": 4.64}}, "rev-vdW-DF2": {"program": "VASP, shifted towards our DFT code", "charge": -2, "energy_eV": 2.12}, "agreement": {"on_the_sign": "they agree", "spread_eV": 0.3, "spread_as_percent_of_the_mean_size": 13}}, "explaining_quantities": {"about": "These are for the first supercell, and the charges that came out stable, except those whose energy is only an estimate. Each functional relaxes from the last one's structure, and stops once it's predicted to gain under 8 meV more (16 in r²SCAN, after its first step), so distances may be a few hundredths of an Å off its own minimum, or still the last one's. One k-point can split bonds that should be equal, by as much as 6% for a soft centre in a narrow gap, and so a splitting of that size doesn't show a real distortion. A guest's move off its site may be false too. Orbitals are Kohn–Sham ones at the supercell's one k-point, which misses the band edges, and count from that functional's own valence-band top with no correction for the cell's charge, so they aren't transition levels. The nearest atoms needn't all be bonded.", "host_band_edges_on_r²SCAN's_structure_with_the_mean_potentials_aligned": {"r²SCAN": {"valence_band_top_eV": 0.0, "conduction_band_bottom_eV": 1.92}, "HSE06": {"valence_band_top_eV": -0.27, "conduction_band_bottom_eV": 2.0}}, "host_static_permittivity_in_r²SCAN_principal_values": [10.9, 10.9, 11.0], "r²SCAN": {"moments_and_shares": "within VASP's atomic spheres", "nearest_atoms_of_the_replaced_atom_Å": {"P": [2.39, 2.39, 2.39, 2.39]}, "by_charge": {"+1": {"nearest_atoms_Å": {"P": [2.3, 2.3, 2.32, 2.32]}, "guest_off_its_site_Å": 0.02, "largest_move_of_a_host_atom_Å": 0.11, "the_cell's_moment_μB": 3, "moment_on_the_guest_μB": 0.43, "highest_filled_orbital": {"eV": -0.27, "percent_on_the_guest": 13}, "lowest_empty_orbital": {"eV": -0.05, "percent_on_the_guest": 21}}, "0": {"nearest_atoms_Å": {"P": [2.29, 2.29, 2.35, 2.36]}, "guest_off_its_site_Å": 0.08, "largest_move_of_a_host_atom_Å": 0.11, "the_cell's_moment_μB": 2, "moment_on_the_guest_μB": 0.37, "highest_filled_orbital": {"eV": -0.13, "percent_on_the_guest": 20}, "lowest_empty_orbital": {"eV": 0.16, "percent_on_the_guest": 27}}, "-1": {"nearest_atoms_Å": {"P": [2.32, 2.32, 2.33, 2.33]}, "guest_off_its_site_Å": 0.01, "largest_move_of_a_host_atom_Å": 0.11, "the_cell's_moment_μB": 1, "moment_on_the_guest_μB": 0.28, "highest_filled_orbital": {"eV": 0.14, "percent_on_the_guest": 29}, "lowest_empty_orbital": {"eV": 0.41, "percent_on_the_guest": 44}}, "-2": {"nearest_atoms_Å": {"P": [2.31, 2.31, 2.31, 2.31]}, "guest_off_its_site_Å": 0.01, "largest_move_of_a_host_atom_Å": 0.09, "the_cell's_moment_μB": 0, "highest_filled_orbital": {"eV": 0.51, "percent_on_the_guest": 52}, "lowest_empty_orbital": {"eV": 2.26, "percent_on_the_guest": 2}}}}, "HSE06": {"moments_and_shares": "Hirshfeld's and Voronoi's, in our DFT code", "nearest_atoms_of_the_replaced_atom_Å": {"P": [2.39, 2.39, 2.39, 2.39]}, "by_charge": {"0": {"nearest_atoms_Å": {"P": [2.3, 2.3, 2.38, 2.38]}, "guest_off_its_site_Å": 0.09, "largest_move_of_a_host_atom_Å": 0.12, "the_cell's_moment_μB": 2, "moment_on_the_guest_μB": 0.43, "highest_filled_orbital": {"eV": -0.21, "percent_on_the_guest": 7}, "lowest_empty_orbital": {"eV": 0.46, "percent_on_the_guest": 14}}, "-1": {"nearest_atoms_Å": {"P": [2.34, 2.34, 2.35, 2.35]}, "guest_off_its_site_Å": 0.01, "largest_move_of_a_host_atom_Å": 0.11, "the_cell's_moment_μB": 1, "moment_on_the_guest_μB": 0.37, "highest_filled_orbital": {"eV": -0.01, "percent_on_the_guest": 10}, "lowest_empty_orbital": {"eV": 0.92, "percent_on_the_guest": 34}}, "-2": {"nearest_atoms_Å": {"P": [2.33, 2.33, 2.33, 2.33]}, "guest_off_its_site_Å": 0.0, "largest_move_of_a_host_atom_Å": 0.08, "the_cell's_moment_μB": 0, "highest_filled_orbital": {"eV": 0.31, "percent_on_the_guest": 26}, "lowest_empty_orbital": {"eV": 2.65, "percent_on_the_guest": 1}}}}, "DD-RSH-CAM": {"moments_and_shares": "Hirshfeld's and Voronoi's, in our DFT code", "nearest_atoms_of_the_replaced_atom_Å": {"P": [2.39, 2.39, 2.39, 2.39]}, "by_charge": {"0": {"is_settled": false, "nearest_atoms_Å": {"P": [2.37, 2.38, 2.43, 2.45]}, "guest_off_its_site_Å": 0.07, "largest_move_of_a_host_atom_Å": 0.08, "the_cell's_moment_μB": 2, "moment_on_the_guest_μB": 0.86, "highest_filled_orbital": {"eV": -0.35, "percent_on_the_guest": 2}, "lowest_empty_orbital": {"eV": 0.34, "percent_on_the_guest": 4}}, "-1": {"is_settled": false, "nearest_atoms_Å": {"P": [2.41, 2.41, 2.41, 2.41]}, "guest_off_its_site_Å": 0.0, "largest_move_of_a_host_atom_Å": 0.07, "the_cell's_moment_μB": 1, "moment_on_the_guest_μB": 0.85, "highest_filled_orbital": {"eV": -0.21, "percent_on_the_guest": 4}, "lowest_empty_orbital": {"eV": 2.66, "percent_on_the_guest": 26}}, "-2": {"is_settled": false, "nearest_atoms_Å": {"P": [2.37, 2.37, 2.37, 2.37]}, "guest_off_its_site_Å": 0.01, "largest_move_of_a_host_atom_Å": 0.08, "the_cell's_moment_μB": 0, "highest_filled_orbital": {"eV": 0.2, "percent_on_the_guest": 17}, "lowest_empty_orbital": {"eV": 2.77, "percent_on_the_guest": 1}}}}}, "structure": {"host": {"relaxed_in": "r²SCAN", "relaxed_by": "our DFT code", "cell": {"a": 4.016, "c": 5.694}, "sites": [["In", "1a", 0, 0, 0], ["Al", "1c", 0.5, 0.5, 0.5], ["P", "2g", 0, 0.5, 0.2724]], "starting_structure": "a calculated one, made by putting other elements into a structure from the Materials Project or the Crystallography Open Database and relaxing it with the learned potential PET-OMat"}, "defect_in_r²SCAN": {"supercell_vectors_Å": [[-4.016, -8.033, -5.694], [4.016, -8.033, 5.694], [-8.033, 4.016, 5.694]], "the_16_nearest_atoms_from_the_guest_by_charge_Å": {"+1": [["P", -1.97, 0.01, -1.2], ["P", 1.97, 0.0, -1.19], ["P", -0.02, -1.97, 1.22], ["P", 0.0, 1.98, 1.22], ["In", 2.01, -1.99, -2.78], ["In", 2.01, 2.0, -2.79], ["In", -1.99, -1.99, -2.82], ["In", 1.99, -2.0, 2.82], ["In", -2.0, 2.0, -2.82], ["In", 1.99, 2.0, 2.82], ["In", -1.99, 2.0, 2.85], ["In", -2.0, -2.0, 2.84], ["Al", -4.02, 0.01, 0.04], ["Al", 0.0, -4.03, -0.01], ["Al", 0.01, 4.03, -0.01], ["Al", 4.04, -0.01, 0.03]], "0": [["P", -2.01, 0.0, -1.11], ["P", 2.01, 0.01, -1.1], ["P", 0.0, 1.97, 1.3], ["P", 0.0, -1.97, 1.3], ["In", 2.02, -1.98, -2.7], ["In", -2.0, -1.98, -2.73], ["In", 2.02, 1.98, -2.71], ["In", -2.0, 1.98, -2.73], ["Al", 0.0, 4.02, 0.06], ["Al", 0.01, -4.02, 0.06], ["In", 1.99, 2.0, 2.87], ["In", 2.0, -2.0, 2.87], ["In", -1.99, 1.99, 2.89], ["In", -1.99, -2.0, 2.88], ["Al", -4.05, 0.0, 0.09], ["Al", 4.06, 0.0, 0.08]], "-1": [["P", 2.0, -0.01, -1.17], ["P", -2.0, 0.0, -1.18], ["P", 0.0, -2.0, 1.2], ["P", -0.01, 2.0, 1.2], ["In", 2.01, 1.97, -2.76], ["In", -2.01, -1.96, -2.77], ["In", -2.01, 1.97, -2.77], ["In", 2.02, -1.97, -2.76], ["In", 1.96, 2.01, 2.79], ["In", -1.97, 2.0, 2.8], ["In", -1.96, -2.01, 2.79], ["In", 1.97, -2.01, 2.79], ["Al", -0.01, 4.04, 0.03], ["Al", -4.04, 0.0, 0.01], ["Al", 0.01, -4.04, 0.02], ["Al", 4.05, -0.01, -0.01]], "-2": [["P", 0.0, -1.95, 1.23], ["P", -1.96, 0.01, -1.23], ["P", 1.96, 0.0, -1.23], ["P", 0.0, 1.96, 1.23], ["In", -1.94, -2.01, 2.81], ["In", -2.03, -1.94, -2.8], ["In", 2.02, 1.95, -2.8], ["In", -1.95, 2.03, 2.8], ["In", -2.03, 1.95, -2.8], ["In", 1.95, -2.02, 2.81], ["In", 2.03, -1.95, -2.81], ["In", 1.94, 2.04, 2.81], ["Al", 0.0, -3.98, 0.04], ["Al", -3.98, 0.01, -0.04], ["Al", 3.99, 0.01, -0.04], ["Al", -0.01, 3.99, 0.04]]}}}, "notes": {"on all the methods": ["Charges from +4 to −4 were calculated, in a supercell of 48 atoms whose images lie 10.6 Å apart. There, at one mean-value k-point, away from Γ, VASP relaxed 61 defect structures with PBEsol, and then, with r²SCAN, the best at each charge that the defect held. A relaxation stops, often at its first step in the second functional, once it is predicted to gain under 4 meV more in the first or 8 meV in the second (16 after its first step), and that gain is counted. One that runs out of steps may have up to 50 meV left. The size correction (after Kumagai and Oba) uses a static permittivity of 10.9 to 11.0 by axis. Of the structures in PBEsol, 16 began from random distortions, at charges of +1, 0, −1 and −2. Where PBEsol left other forms near the best there, the lowest few were relaxed in r²SCAN too. Last, five in PBEsol began from the best structure of a nearby charge. That stage found no clearly lower state that is counted.", "With r²SCAN, VASP also ran the states that are stable or nearly so in a larger supercell, of 96 atoms whose images lie 13.9 Å apart, but at a charge of 0, a carrier that was held in the first cell didn't stay localised there by our test, which can be too strict. So they all keep the first cell's energies, of which that state's is less sure than usual.", "Every value leaves out spin–orbit coupling, which in r²SCAN narrows the host's gap by 0.05 eV (3%).", "The host was relaxed with its symmetry kept. On a coarser k-mesh that both codes took, VASP's gap with the supercell's PAW files differs from our DFT code's in HSE06 by +0.003 eV (+0.1%), and in DD-RSH-CAM by +0.011 eV (+0.5%).", "DD-RSH-CAM's share of exact exchange comes from the electronic permittivity in r²SCAN, and wasn't made self-consistent. Fitted to the screening in the random-phase approximation on r²SCAN's bands, its inverse range is 1.22 Å⁻¹.", "The search can still miss a lower structure. In 91 settled defects of a random sample, twelve further random starting structures at each charge that they held lowered the least energy at some Fermi level by over 0.1 eV in 11, in r²SCAN's first supercell. The median of those falls was 0.4 eV (17% of the gap), and the largest 1.9 eV. Counting unstable charges too, 27 of 424 states fell by over 0.1 eV. This record's values include no such further random structures.", "To scale any error here, 0.1 eV is 4.4% of this crystal's gap in HSE06. The tests and other runs of ours that the methods' notes cite mostly used earlier builds of the programs."], "on r²SCAN": ["Aligned by the mean electrostatic potential, HSE06's valence-band top lies 0.27 eV below r²SCAN's, and its conduction-band bottom 0.08 eV above r²SCAN's, whose gap is 1.92 eV with the supercell's settings. Unless it is said below, a deep level stays put while those edges move, so its depth changes by that edge's shift.", "At a charge of −2, it has 4 P at 2.31 Å, where Al had 4 P at 2.39 Å. At a charge of −1, with one unpaired electron and 43% of the atoms' spin on one Cu, it has 4 P at 2.33 Å, where Al had 4 P at 2.39 Å. At a charge of 0, with two unpaired electrons and 30% of the atoms' spin on one Cu, it has 4 P at 2.29 to 2.36 Å, where Al had 4 P at 2.39 Å. At a charge of +1, with three unpaired electrons and 53% of the atoms' spin on one Cu and three P, it has 4 P at 2.31 Å, where Al had 4 P at 2.39 Å.", "These energies put the crystal 14 meV per atom above its competing phases of other formulas, which is within the functional's error, so it is taken as level with them, which narrows the chemical potentials' range or fixes them.", "At a charge of −2 the defect can capture a hole from the valence-band top, which frees 1.14 eV. The atoms then move, by 1.6 amu^½ Å in mass-weighted distance, and give 0.14 eV to phonons, so the emission peaks at 0.99 eV. Of that relaxation, 0.05 eV is the correction for the cell's size, mostly for the ions' polarisation beyond it. The motion and its forces are only those within the cell. By the forces that set off that motion, the phonons' mean energy is 28 meV, and so the Huang–Rhys factor is 5.1. That makes the band 0.15 eV wide at half its height in the cold, and 0.21 eV at 300 K. The two states' parabolas cross 1.8 eV up, which is the classical barrier to capture without light. Any error in HSE06's gap passes into these energies. Stiff modes rule the phonons' mean energy, so the Huang–Rhys factor is a lower bound. This isn't the light of a transition within Cu's own d or f shells, which wasn't calculated. In our tests of an earlier version of this method in GaN, emission peaks were 0.15 to 0.9 eV too low, or 4 to 26% of its gap.", "Where Cu has a partly filled d or f shell, its levels are less sure, since r²SCAN misplaces such a shell.", "With the Fermi level at the valence-band top, the formation energy is 2.78 eV at a charge of +3. By these runs that charge is never stable, and in a larger cell the defect may not keep it.", "With the Fermi level less than 0.52 eV below the conduction-band bottom its energy is below zero, so it would form until it had pushed the Fermi level back.", "At a charge of +4 and +2, where it isn't stable, the last carriers may be the band's own, which only so small a cell holds near the defect. The size correction reaches 2.0 eV, so the energy at a charge of +4 is less sure. The level (+1/0) lies inside r²SCAN's own valence band, and would leave the gap if it moved with that edge to HSE06's. The level (+1/0) lies so near the valence-band top that the charge +1 may not be stable.", "The chemical potentials rest on energies at 0 K in r²SCAN, by our DFT code, of the elements, the host and any competing phases, each relaxed within its symmetry and searched for lower magnetic states in small cells. Those phases were picked from lists of known and predicted crystals by earlier calculations and learned potentials' estimates, so one may have been missed. Unmeasured cells that seem to be only the host with a little of the guest weren't counted.", "The potentials depend on a compound of which our lists have no measured structure. If it isn't really so stable, the defect would usually cost less.", "Only the nearest neighbours are listed, so longer bonds may be left out."], "on HSE06": ["Our DFT code then relaxed the perfect cell and seven of the defect's structures in HSE06, on the same lattice. The perfect cell's atoms hardly moved. The valence-band top and the gap of 2.27 eV are HSE06's by our DFT code for the crystal's own cell, whose atoms were relaxed likewise, but on a k-mesh and with its symmetry kept. That hardly changed the gap.", "At each structure's end our DFT code searched for a lower electronic state, with the net spin free. The atoms were held in that search, so it can miss a state that is lower only once they have moved. For the states that count it found none more than 0.03 eV lower.", "As the Fermi level rises through the gap, the defect's charge goes from 0 to −1, then −2. (0/−1) lies 0.34 eV above the valence-band top and 1.92 eV below the conduction-band bottom. (−1/−2) lies 1.05 eV above the valence-band top and 1.22 eV below the conduction-band bottom. No positive state was found to be stable in the gap (though the crossing (+1/0) lies only 0.15 eV inside the valence band).", "Counting from the valence-band top, the study from r²SCAN's energies, in the same gap, has (+1/0) at 0.05 eV; (0/−1) at 0.54 eV; (−1/−2) at 1.14 eV.", "At a charge of −2, it has 4 P at 2.33 Å, where Al had 4 P at 2.39 Å. At a charge of −1, with one unpaired electron and 37% of the atoms' spin on one Cu, it has 4 P at 2.35 Å, where Al had 4 P at 2.39 Å. At a charge of 0, with two unpaired electrons and 48% of the atoms' spin on one Cu and two P, it has 4 P at 2.30 to 2.38 Å, where Al had 4 P at 2.39 Å.", "At a charge of +4 it can rearrange, but the best such structure that was found misses being stable by 0.29 eV where it comes nearest: it has 4 P at 2.42 to 2.58 Å, 1 Al at 2.76 Å and 3 In at 2.86 to 2.91 Å, where Al had 4 P at 2.39 Å (of which 2 P are now 3.15 to 4.63 Å away), and lies 3.0 Å off the site, and one P atom has moved 2.3 Å towards the defect's site, and two P have formed a bond of 2.23 Å.", "The defect's own relaxation in HSE06 gained 0.01 eV at +4, 0.02 eV at +3, 0.02 eV at +2, 0.02 eV at +1, 0.02 eV at 0, 0.02 eV at −1 and 0.02 eV at −2.", "At a charge of −1 the defect can capture an electron from the conduction-band bottom, which frees 1.22 eV. The atoms then move, by 1.7 amu^½ Å in mass-weighted distance, and give 0.15 eV to phonons, so the emission peaks at 1.07 eV. Of that relaxation, 0.05 eV is the correction for the cell's size, mostly for the ions' polarisation beyond it. The motion and its forces are only those within the cell. By the forces that set off that motion, the phonons' mean energy is 30 meV, and so the Huang–Rhys factor is 5.0. That makes the band 0.16 eV wide at half its height in the cold, and 0.22 eV at 300 K. The two states' parabolas cross 1.9 eV up, which is the classical barrier to capture without light. Any error in HSE06's gap passes into these energies. Stiff modes rule the phonons' mean energy, so the Huang–Rhys factor is a lower bound. This isn't the light of a transition within Cu's own d or f shells, which wasn't calculated. This hybrid's light, as it's calculated here, wasn't checked against measurement.", "Where Cu has a partly filled d or f shell, its levels are less sure, since its starting structures and spins come from semilocal functionals, and a hybrid too can misplace such a shell.", "Only the nearest neighbours are listed, so longer bonds may be left out."], "on DD-RSH-CAM": ["Our DFT code then relaxed the perfect cell and seven of the defect's structures in DD-RSH-CAM, on the same lattice. The perfect cell's atoms moved by up to 0.01 Å, which gained 0.00 eV, and the defect's structures were given the same moves beforehand. The valence-band top and the gap of 2.38 eV are DD-RSH-CAM's by our DFT code for the crystal's own cell, whose atoms were relaxed likewise, but on a k-mesh and with its symmetry kept. That hardly changed the gap. DD-RSH-CAM's share of exact exchange falls from 100% at short range to 12% at long range, which is the inverse of the crystal's electronic permittivity, and is half way between at 0.4 Å.", "At each structure's end our DFT code searched for a lower electronic state, with the net spin free. The atoms were held in that search, so it can miss a state that is lower only once they have moved. For the states that count it found none more than 0.03 eV lower.", "Its levels in DD-RSH-CAM aren't settled, since at a charge of 0 a carrier has a wide orbital, which in so small a cell gains up to 0.2 eV too much by exchange with itself.", "Counting from the valence-band top, the study from r²SCAN's energies, in HSE06's gap of 2.3 eV, has (+1/0) at 0.05 eV; (0/−1) at 0.54 eV; (−1/−2) at 1.14 eV. That puts (+1/0) 2.22 eV, (0/−1) 1.73 eV and (−1/−2) 1.13 eV below HSE06's conduction-band bottom.", "These further numbers aren't settled. By DD-RSH-CAM's own states, at +4, +3, +2, +1, 0, −1 and −2, (0/−1) lies 0.19 eV above the valence-band top, and (−1/−2) lies 0.73 eV below the conduction-band bottom. The energy of so spread a hole depends on the cell. At its one k-point, the perfect crystal's highest filled level lies 0.41 eV below the valence-band top, and the hole gains up to 0.21 eV by exchange with itself."]}, "run_times": ["HSE06 single point, with a search for lower states, in our DFT code, 2 runs (48 atoms): 50 to 249 s each on 8 vCPUs (Intel Xeon).", "HSE06 relaxation, with a search for lower states, in our DFT code, 8 runs (48 atoms): 144 to 757 s each on 8 vCPUs (AMD EPYC, Intel Xeon).", "HSE06 band edges of the host in our DFT code, 2 runs (4 atoms): 5 to 6 s each on 16 vCPUs (AMD EPYC).", "HSE06 relaxation of the host's own cell in our DFT code (4 atoms): 10 s on 8 vCPUs (Intel Xeon).", "DD-RSH-CAM single point, with a search for lower states, in our DFT code (48 atoms): 265 s on 8 vCPUs (Intel Xeon).", "DD-RSH-CAM relaxation, with a search for lower states, in our DFT code, 8 runs (48 atoms): 183 to 2,781 s each on 8 vCPUs (AMD EPYC, Intel Xeon).", "DD-RSH-CAM band edges of the host in our DFT code, 2 runs (4 atoms): 6 to 7 s each on 16 vCPUs (AMD EPYC).", "DD-RSH-CAM relaxation of the host's own cell in our DFT code (4 atoms): 28 s on 8 vCPUs (Intel Xeon).", "HSE06 single point of a reference in our DFT code, 2 runs (1 atoms): 7 to 14 s each on 8 vCPUs (AMD EPYC).", "r²SCAN single point, with a search for lower states, in our DFT code, 5 runs (48 atoms): 27 to 323 s each on 8 vCPUs (AMD EPYC, Intel Xeon).", "r²SCAN single point of a reference in our DFT code, 2 runs (1 atoms): 3 to 4 s each on 8 vCPUs (AMD EPYC).", "G₀W₀ of the host in our DFT code (4 atoms): 7 s on 16 vCPUs (AMD EPYC).", "G₀W₀ of a doped supercell in our DFT code (48 atoms): 68 s on 16 vCPUs (Intel Xeon)."]}